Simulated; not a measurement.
{"formula": "GdV0.625Al0.375O3", "space_group": "Pnma", "property": "random alloy", "of": {"alloy": "GdV1-xAlxO3", "x": 0.375}, "method": {"name": "r²SCAN+U (U = 1 eV on V) on a special quasirandom cell of 80 atoms, at 0 K and without the entropy of mixing; the gap is HSE06's without spin–orbit coupling, from that cell's highest filled level to its lowest empty one", "program": "The DFT code, and icet 4.0 for the arrangement", "known_error": "In our tests on seven magnetic oxides of Ti or V, HSE06's gap was 0.9 to 2.2 eV wider than the measured one."}, "notes": ["The gap is that of one small arrangement, whose outermost levels may lie on a few atoms, so it can differ in a larger cell.", "r²SCAN+U can choose the wrong magnetic order for an end member, or give one to a crystal that really has none.", "The distances are means over each shared site's 6 nearest atoms."], "structure": {"cell": {"a": 5.557, "b": 7.535, "c": 5.31}, "sites": [["Gd", "4c", 0.06, 0.25, 0.485], [{"V": 0.625, "Al": 0.375}, "4a", 0, 0, 0], ["O", "4c", 0.4722, 0.25, 0.5931], ["O", "8d", 0.1995, 0.5486, 0.7021]], "relaxed_in": "r²SCAN+U", "starting_structure": "one between the relaxed GdVO3 and GdAlO3, both begun in the structure of GdVO3, which is a calculated one from the Materials Project"}, "values": {"band_gap_eV": 2.49, "mixing_energy_meV_per_atom": 9.6, "interaction_parameter_eV_per_shared_site": 0.205, "formation_energy_eV_per_atom": -3.387, "net_spin_moment_μB_per_atom": 1.15, "mean_sizes_of_spin_moments_in_atomic_spheres_μB": {"Gd": 6.85, "V": 1.49}, "density_g_per_cm3": 7.39, "volume_Å3_per_atom": 11.12, "volume_above_vegards_law_percent": 0.2, "mean_nearest_neighbour_distances_Å": {"V–O": 2.01, "Al–O": 1.93}}, "ground_state": {"method": "r²SCAN+U", "program": "dft", "energy_above_hull_meV_per_atom": 10}, "notes_on_the_results": {"notes": ["The cell's spins were started in the ferrimagnetic order that was found for GdVO3, with its ions' orbitals filled as in the end members. Another cell, which was started in GdAlO3's order, gave a mixing energy of 11.6 meV per atom, at x = 0.375. No other start was tried, so a lower state may exist, and a real alloy's spins may be disordered. The mixing energy is taken from each end member's own lowest state, which for GdAlO3 is antiferromagnetic.", "Of its spins, 10 of the 10 on V ended against the net moment, and none had turned over.", "The structure is the supercell's average, in GdVO3's symmetry, and the atoms lie up to 0.12 Å from its sites. A learned potential took the relaxation's first steps, and DFT finished it.", "The formation energy is relative to ferromagnetic hcp Gd, V's fitted energy, fcc Al and O₂'s fitted energy."]}, "run_times": {"this_property": ["r²SCAN+U single point, 12 runs (20 atoms, spin-polarised): from 8 s (24 k-points, light settings) to 2.1 min (180 k-points) on 4 vCPUs, summing to 13 min.", "r²SCAN+U single point, 33 runs (spin-polarised, light settings): from 15 s to 1.8 min (both of those: 20 atoms, 90 k-points) on 16 vCPUs, summing to 22 min.", "r²SCAN+U search for the lowest filling of the orbitals, 2 runs (20 atoms, 18 k-points, spin-polarised, light settings): 48 s to 13 min each on 4 vCPUs (Intel Xeon).", "r²SCAN+U relaxation, 2 runs (20 atoms, spin-polarised): 80 s (36 k-points, 9 steps) and 5.1 min (180 k-points, 5 steps) on 4 vCPUs (Intel Xeon).", "r²SCAN+U relaxation (20 atoms, 90 k-points, spin-polarised, 4 steps): 23 s on 16 vCPUs (AMD EPYC).", "r²SCAN+U single point with band energies (20 atoms, 180 k-points, bands at 117 k-points, spin-polarised): 4 s on one H100 GPU.", "r²SCAN+U single point with band energies (20 atoms, 180 k-points, bands at 42 k-points, spin-polarised): 88 s on 4 vCPUs (Intel Xeon Platinum 8488C).", "The learned potential PET-OMat, first guess at the structure, which DFT may not use (20 atoms): 10 s on 4 vCPUs (AMD EPYC).", "r²SCAN single point, 10 runs (20 atoms, spin-polarised): from 17 s to 31 s (both of those: 54 k-points, light settings) on 4 vCPUs (Intel Xeon), summing to 3.8 min.", "r²SCAN single point, 11 runs (spin-polarised): from 7 s (40 atoms, 32 k-points, light settings) to 40 s (20 atoms, 200 k-points) on 16 vCPUs, summing to 3.0 min.", "r²SCAN relaxation, 2 runs (20 atoms, spin-polarised): 13 s (36 k-points, 6 steps) and 19 s (54 k-points, 5 steps) on 16 vCPUs (Intel Xeon).", "r²SCAN single point with band energies, 3 runs (20 atoms, 200 k-points, spin-polarised): from 26 s (bands at 22 k-points) to 41 s (bands at 81 k-points) on 16 vCPUs (Intel Xeon), summing to 1.8 min.", "The learned potential PET-OMat, relaxations of the shaken end members, with the choice of their supercell (80 atoms): 22 s on 4 vCPUs (AMD EPYC).", "icet and the learned potential PET-OMat, search for a special quasirandom structure, and its relaxation to start DFT from (80 atoms): 37 s on 4 vCPUs (AMD EPYC).", "r²SCAN+U relaxation, unconverged, 3 runs (80 atoms, 3×3×3 k-mesh, spin-polarised, 6 steps): 41 to 58 min each on 16 vCPUs, summing to 2.5 h.", "r²SCAN+U relaxation, 2 runs (80 atoms, 3×3×3 k-mesh, spin-polarised): 16 min (6 steps) and 19 min (4 steps) on 16 vCPUs (Intel Xeon).", "r²SCAN+U single point, 2 runs (80 atoms, 48 k-points, spin-polarised): 27 to 29 min each on 16 vCPUs (Intel Xeon).", "r²SCAN+U relaxation, with its SCF unconverged (80 atoms, 3×3×3 k-mesh, spin-polarised): 39 min on 16 vCPUs (Intel Xeon).", "r²SCAN+U relaxation, unconverged (80 atoms, 3×3×3 k-mesh, spin-polarised, 6 steps): 2.7 h on 32 vCPUs (Intel Xeon).", "r²SCAN+U single point with band energies, 3 runs (80 atoms, 48 k-points, spin-polarised): from 14 min (bands at 52 k-points) to 52 min (bands at 60 k-points) on 16 vCPUs, summing to 91 min.", "HSE06 single point with band energies (80 atoms, 8 k-points, bands at 1 k-point, spin-polarised): 13 min on 32 vCPUs (Intel Xeon).", "Together these used 201 vCPU-hours and 4 s of an H100.", "Its runs, timed or not, include those on its pure end members."]}}